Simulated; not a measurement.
{"formula": "C4H9CdCl3N2O", "space_group": "P2_1/c", "property": "spin–orbit splittings at the band edges", "method": {"name": "r²SCAN with spin–orbit coupling", "program": "dft", "known_error": "In our tests on 11 semiconductors with no atom heavier than tellurium, r²SCAN's split-off energies were typically 5% under the measured ones (in Carrier and Wei, arXiv:cond-mat/0403409), while its gaps are usually too narrow, and its spin splittings have had only one test against measurement (Sakano et al., arXiv:1205.3005)."}, "notes": ["The bands, and so the gap, were made self-consistent with spin–orbit coupling, with no atom moved.", "The crystal has an inversion, which with time reversal keeps every level twofold, so no band's spins are split.", "Coordinates of k are in the reciprocal axes of the conventional cell.", "The remaining notes are on the crystal's structure and ground state.", "The gap in r²SCAN+rVV10 is typically 20 to 30% too narrow, by our tests."], "structure": {"cell": {"a": 8.979, "b": 14.463, "c": 7.366, "beta": 94.38}, "sites": [["N", "4e", 0.0583, 0.0501, 0.2074], ["N", "4e", 0.1462, 0.0191, 0.7473], ["H", "4e", 0.0242, 0.6437, 0.9484], ["H", "4e", 0.0331, 0.6751, 0.4119], ["H", "4e", 0.1128, 0.6562, 0.7434], ["H", "4e", 0.1708, 0.0621, 0.2032], ["H", "4e", 0.1945, 0.585, 0.9168], ["H", "4e", 0.2224, 0.0662, 0.7067], ["H", "4e", 0.2999, 0.5846, 0.3554], ["H", "4e", 0.4076, 0.0863, 0.4891], ["H", "4e", 0.4765, 0.0624, 0.6854], ["Cd", "4e", 0.4201, 0.2364, 0.1574], ["C", "4e", 0.0023, 0.5276, 0.7729], ["C", "4e", 0.0554, 0.6085, 0.355], ["C", "4e", 0.088, 0.6074, 0.8502], ["C", "4e", 0.1852, 0.5645, 0.3265], ["O", "4e", 0.4008, 0.1005, 0.6186], ["Cl", "4e", 0.2112, 0.2411, 0.89], ["Cl", "4e", 0.3787, 0.7376, 0.5783], ["Cl", "4e", 0.406, 0.0568, 0.2002]], "relaxed_in": "r²SCAN+rVV10", "starting_structure": "a measured one from the Crystallography Open Database"}, "values": {"r²SCAN_gap_without_the_coupling_eV": 4.7, "r²SCAN_gap_with_the_coupling_eV": 4.71, "valence_top_at": "zone-boundary point k = (0.5, 0.5, −0.5)", "conduction_bottom_at": "Γ", "valence_spin_splitting_meV": 0, "valence_spin_splitting_coefficient_α_eV_Å": 0, "conduction_spin_splitting_meV": 0, "conduction_spin_splitting_coefficient_α_eV_Å": 0}, "ground_state": {"method": "r²SCAN+rVV10", "program": "dft", "energy_above_hull_meV_per_atom": 119, "magnetic_order": "none"}, "notes_on_the_results": {"notes": ["Without the coupling, neither edge is a threefold level that lies clear of the other bands, so no split-off energy is given.", "The remaining notes are on the crystal's structure and ground state.", "Its volume ends 5% smaller than in the measured structure from which it began. The calculation leaves out thermal and zero-point expansion."]}, "run_times": {"this_property": ["r²SCAN single point, 2 runs (80 atoms): 12 s (12 k-points) and 20 s (40 k-points) on 16 vCPUs (AMD EPYC).", "r²SCAN single point with band energies, 2 runs (80 atoms, 12 k-points): 15 s (bands at 20 k-points) and 38 s (bands at 49 k-points) on 16 vCPUs (AMD EPYC).", "r²SCAN+SOC single point with band energies (80 atoms, 12 k-points, with a search for the band edges over many further k-points): 70 s on 16 vCPUs (AMD EPYC).", "Together these used 41 vCPU-minutes."]}}